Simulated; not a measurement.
{"formula": "Sr11Cd6Sb12", "space_group": "C2/m", "property": "electric field gradients and quadrupole couplings", "method": {"name": "r²SCAN+rVV10", "program": "dft", "known_error": "In our tests on 74 crystals, 83 quadrupole couplings of various elements lay typically 10% from the measured ones, and within 25% four times in five, though small ones can be far off."}, "notes": ["The gradients are for atoms at rest. Vzz is the tensor's principal value of largest size. A coupling is the size of eQVzz/h, for the isotope's tabulated quadrupole moment Q (Stone, IAEA, INDC(NDS)-0833, 2021). A site's number counts its element's sites in the structure's order.", "Spin–orbit coupling is left out, which can move the gradients at and beside Sb. In our tests it moved some heavy elements' by next to nothing, and Bi's in Bi₂Se₃ by over half.", "The remaining notes are on the crystal's structure and ground state.", "Without spin–orbit coupling, a narrow gap in r²SCAN+rVV10 of a compound of Sb, Te, Hg or Tl can be too wide as well as too narrow.", "With spin–orbit coupling a gap in r²SCAN+rVV10 is usually too narrow, so it needn't be nearer the real one than the gap without."], "caution": "Some of these results are doubtful; see the notes after them.", "values": {"sites": {"Sr1": {"Vzz_1e21_V_per_m2": -2.41, "asymmetry": 0.94, "isotope": "87Sr", "quadrupole_coupling_size_MHz": 17.8, "highest_NQR_line_MHz": 2.74}, "Sr2": {"Vzz_1e21_V_per_m2": 4.07, "asymmetry": 0.17, "isotope": "87Sr", "quadrupole_coupling_size_MHz": 30.0, "highest_NQR_line_MHz": 4.99}, "Sr3": {"Vzz_1e21_V_per_m2": -3.76, "asymmetry": 0.33, "isotope": "87Sr", "quadrupole_coupling_size_MHz": 27.7, "highest_NQR_line_MHz": 4.58}, "Sr4": {"Vzz_1e21_V_per_m2": -3.2, "asymmetry": 0.82, "isotope": "87Sr", "quadrupole_coupling_size_MHz": 23.6, "highest_NQR_line_MHz": 3.71}, "Sr5": {"Vzz_1e21_V_per_m2": -2.33, "asymmetry": 0.0, "isotope": "87Sr", "quadrupole_coupling_size_MHz": 17.2, "highest_NQR_line_MHz": 2.87}, "Sr6": {"Vzz_1e21_V_per_m2": 4.63, "asymmetry": 0.09, "isotope": "87Sr", "quadrupole_coupling_size_MHz": 34.1, "highest_NQR_line_MHz": 5.68}, "Cd1": {"Vzz_1e21_V_per_m2": 8.58, "asymmetry": 0.2}, "Cd2": {"Vzz_1e21_V_per_m2": 6.42, "asymmetry": 0.3}, "Cd3": {"Vzz_1e21_V_per_m2": 14.8, "asymmetry": 0.74}, "Sb1": {"Vzz_1e21_V_per_m2": -22.7, "asymmetry": 0.4, "Vzz_axis": "at 88° to its shortest bond (to Cd)", "isotope": "121Sb", "quadrupole_coupling_size_MHz": 298, "highest_NQR_line_MHz": 86.8}, "Sb2": {"Vzz_1e21_V_per_m2": -18.7, "asymmetry": 0.0, "Vzz_axis": "at 82° to its shortest bond (to Cd)", "isotope": "121Sb", "quadrupole_coupling_size_MHz": 246, "highest_NQR_line_MHz": 73.8}, "Sb3": {"Vzz_1e21_V_per_m2": 19.1, "asymmetry": 0.34, "Vzz_axis": "towards a neighbouring Cd", "isotope": "121Sb", "quadrupole_coupling_size_MHz": 251, "highest_NQR_line_MHz": 73.8}, "Sb4": {"Vzz_1e21_V_per_m2": -18.8, "asymmetry": 0.45, "Vzz_axis": "at 90° to its shortest bond (to Cd)", "isotope": "121Sb", "quadrupole_coupling_size_MHz": 247, "highest_NQR_line_MHz": 71.5}, "Sb5": {"Vzz_1e21_V_per_m2": -18.8, "asymmetry": 0.76, "Vzz_axis": "along b", "isotope": "121Sb", "quadrupole_coupling_size_MHz": 247, "highest_NQR_line_MHz": 68.1}, "Sb6": {"Vzz_1e21_V_per_m2": 35.5, "asymmetry": 0.81, "Vzz_axis": "along a (towards a neighbouring Sb)", "isotope": "121Sb", "quadrupole_coupling_size_MHz": 466, "highest_NQR_line_MHz": 127}}}, "structure": {"cell": {"a": 32.944, "b": 4.776, "c": 12.617, "beta": 109.83}, "sites": [["Sr", "2a", 0, 0, 0], ["Sr", "4i", 0.0189, 0, 0.681], ["Sr", "4i", 0.1138, 0, 0.5062], ["Sr", "4i", 0.1261, 0, 0.0163], ["Sr", "4i", 0.2, 0, 0.343], ["Sr", "4i", 0.2785, 0, 0.1328], ["Cd", "4i", 0.2188, 0, 0.6677], ["Cd", "4i", 0.3998, 0, 0.255], ["Cd", "4i", 0.4527, 0, 0.7547], ["Sb", "4i", 0.0894, 0, 0.2329], ["Sb", "4i", 0.1495, 0, 0.7833], ["Sb", "4i", 0.2951, 0, 0.8646], ["Sb", "4i", 0.3088, 0, 0.4685], ["Sb", "4i", 0.4536, 0, 0.1161], ["Sb", "4i", 0.457, 0, 0.499]], "relaxed_in": "r²SCAN+rVV10", "starting_structure": "a measured one from the Crystallography Open Database"}, "ground_state": {"method": "r²SCAN+rVV10", "program": "dft", "energy_above_hull_meV_per_atom": 0, "magnetic_order": "none"}, "notes_on_the_results": {"notes": ["By Löwdin's projections, Sb1's p orbital along the axis of Vzz holds 1.50 electrons, and the two across it 1.35 each on average; Sb3's p orbital along the axis of Vzz holds 1.28 electrons, and the two across it 1.41 each on average; Sb6's p orbital along the axis of Vzz holds 0.99 electrons, and the two across it 1.43 each on average. These counts move charge from anions to cations, so they compare only between sites with like neighbours, and to about 0.03 electron. In our tests such counts followed large changes of a gradient, but not always those of about 10%.", "Where the asymmetry is near 1, Vzz's sign and axis say little.", "The remaining notes are on the crystal's structure and ground state.", "The ground state's band edges weren't searched for again with spin–orbit coupling, so its gap with that may be too wide."]}, "run_times": {"this_property": ["r²SCAN+rVV10 single point with electric field gradients (29 atoms, 48 k-points): 48 s on 16 vCPUs (AMD EPYC).", "r²SCAN+rVV10 single point (29 atoms, 48 k-points): 87 s on 16 vCPUs (Intel Xeon).", "Together these used 36 vCPU-minutes."]}}